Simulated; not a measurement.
{"formula": "FeV2O6", "space_group": "P-1", "property": "electric field gradients and quadrupole couplings", "method": {"name": "r²SCAN+U (U = 2.5 eV on Fe and 1 eV on V)", "program": "dft", "known_error": "In our tests on 74 crystals, none a known magnet or with a U, 83 quadrupole couplings lay typically 10% from the measured ones, but small ones can be far off, and in four salts with nearly degenerate d orbitals Fe's Mössbauer splittings were mostly 1.6 to 3 times too large."}, "notes": ["The gradients are for atoms at rest. Vzz is the tensor's principal value of largest size. A coupling is the size of eQVzz/h, for the isotope's tabulated quadrupole moment Q (Stone, IAEA, INDC(NDS)-0833, 2021). A site's number counts its element's sites in the structure's order.", "The gradients are those of the magnetic state, whose order, uneven filling of the orbitals or slight distortion can give a site a gradient or an asymmetry that the structure's symmetry forbids. Where it makes a site's atoms differ, the largest is given. An NQR line leaves out the hyperfine field of that order, which would split it.", "The remaining notes are on the crystal's structure and ground state.", "In our tests on oxides, the gap in r²SCAN with a U missed measured ones by 0.5 eV on average, and was about as often too wide as too narrow.", "r²SCAN+U can choose the wrong magnetic order, or give one to a crystal that really has none."], "caution": "Some of these results are doubtful; see the notes after them.", "structure": {"cell": {"a": 4.849, "b": 7.239, "c": 8.864, "alpha": 102, "beta": 89.95, "gamma": 93.77}, "sites": [["Fe", "1a", 0, 0, 0], ["Fe", "2i", 0.012, 0.0168, 0.6679], ["V", "2i", 0.1214, 0.5803, 0.7632], ["V", "2i", 0.4579, 0.7107, 0.106], ["V", "2i", 0.4589, 0.7109, 0.4697], ["O", "2i", 0.1083, 0.8173, 0.7989], ["O", "2i", 0.1741, 0.8421, 0.4801], ["O", "2i", 0.1773, 0.8438, 0.1406], ["O", "2i", 0.1975, 0.5234, 0.2525], ["O", "2i", 0.3001, 0.5276, 0.9229], ["O", "2i", 0.3, 0.524, 0.5855], ["O", "2i", 0.3446, 0.1676, 0.9907], ["O", "2i", 0.3454, 0.1691, 0.3934], ["O", "2i", 0.3691, 0.2203, 0.7018]], "relaxed_in": "r²SCAN+U (U = 2.5 eV on Fe and 1 eV on V)", "starting_structure": "a guess, made by putting other elements into another crystal's structure, and relaxing or resizing it with learned potentials"}, "values": {"sites": {"Fe1": {"Vzz_1e21_V_per_m2": 18.1, "asymmetry": 0.2}, "Fe2": {"Vzz_1e21_V_per_m2": 17.2, "asymmetry": 0.22}, "V1": {"Vzz_1e21_V_per_m2": -4.45, "asymmetry": 0.43, "Vzz_axis": "towards a neighbouring O", "isotope": "51V", "quadrupole_coupling_size_MHz": 5.59, "highest_NQR_line_MHz": 1.18}, "V2": {"Vzz_1e21_V_per_m2": -3.02, "asymmetry": 0.7, "Vzz_axis": "at 58° to its shortest bond (to O)", "isotope": "51V", "quadrupole_coupling_size_MHz": 3.8, "highest_NQR_line_MHz": 0.772}, "V3": {"Vzz_1e21_V_per_m2": -3.2, "asymmetry": 0.49, "Vzz_axis": "at 55° to its shortest bond (to O)", "isotope": "51V", "quadrupole_coupling_size_MHz": 4.02, "highest_NQR_line_MHz": 0.841}, "O1": {"Vzz_1e21_V_per_m2": -4.61, "asymmetry": 0.39, "isotope": "17O", "quadrupole_coupling_size_MHz": 2.85, "highest_NQR_line_MHz": 0.832}, "O2": {"Vzz_1e21_V_per_m2": -4.51, "asymmetry": 0.43, "isotope": "17O", "quadrupole_coupling_size_MHz": 2.79, "highest_NQR_line_MHz": 0.809}, "O3": {"Vzz_1e21_V_per_m2": -4.54, "asymmetry": 0.39, "isotope": "17O", "quadrupole_coupling_size_MHz": 2.81, "highest_NQR_line_MHz": 0.821}, "O4": {"Vzz_1e21_V_per_m2": -2.98, "asymmetry": 0.9, "isotope": "17O", "quadrupole_coupling_size_MHz": 1.85, "highest_NQR_line_MHz": 0.497}, "O5": {"Vzz_1e21_V_per_m2": -5.0, "asymmetry": 0.52, "isotope": "17O", "quadrupole_coupling_size_MHz": 3.1, "highest_NQR_line_MHz": 0.886}, "O6": {"Vzz_1e21_V_per_m2": -4.95, "asymmetry": 0.53, "isotope": "17O", "quadrupole_coupling_size_MHz": 3.06, "highest_NQR_line_MHz": 0.875}, "O7": {"Vzz_1e21_V_per_m2": -2.49, "asymmetry": 0.86, "isotope": "17O", "quadrupole_coupling_size_MHz": 1.54, "highest_NQR_line_MHz": 0.417}, "O8": {"Vzz_1e21_V_per_m2": -2.31, "asymmetry": 0.89, "isotope": "17O", "quadrupole_coupling_size_MHz": 1.43, "highest_NQR_line_MHz": 0.385}, "O9": {"Vzz_1e21_V_per_m2": -3.66, "asymmetry": 0.59, "isotope": "17O", "quadrupole_coupling_size_MHz": 2.26, "highest_NQR_line_MHz": 0.641}}}, "ground_state": {"method": "r²SCAN+U", "program": "dft", "energy_above_hull_meV_per_atom": 26, "magnetic_order": "antiferromagnetic"}, "notes_on_the_results": {"notes": ["By Löwdin's projections, V1's d orbitals hold 3.19 electrons, and dxy + dx²−y² − (dxz + dyz)/2 − dz² is −0.18, with z along the axis of Vzz; V2's d orbitals hold 3.18 electrons, and dxy + dx²−y² − (dxz + dyz)/2 − dz² is −0.09, with z along the axis of Vzz; V3's d orbitals hold 3.19 electrons, and dxy + dx²−y² − (dxz + dyz)/2 − dz² is −0.09, with z along the axis of Vzz. These counts move charge from anions to cations, so they compare only between sites with like neighbours, and to about 0.03 electron. A positive imbalance makes Vzz more positive, but uneven p orbitals, which aren't counted, often outweigh it.", "Where the asymmetry is near 1, Vzz's sign and axis say little.", "The remaining notes are on the crystal's structure and ground state.", "Another structure of this formula, one from the Materials Project in space group C2/c, lies 11 meV per atom below the crystal.", "The electrons with a U may settle in several states, and this is the lowest that a search found in this cell."]}, "run_times": {"this_property": ["r²SCAN+U single point with electric field gradients (54 atoms, 96 k-points, spin-polarised): 4.7 min on 16 vCPUs (AMD EPYC).", "r²SCAN+U single point (54 atoms, 96 k-points, spin-polarised): 10 min on 16 vCPUs (Intel Xeon).", "Together these used 4.0 vCPU-hours."]}}